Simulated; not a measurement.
{"formula": "BaAg", "space_group": "Pm-3m", "property": "orbital make-up of the electronic states", "method": {"name": "r²SCAN, with Löwdin's projections of the states", "program": "our DFT code", "known_error": "In our tests on 61 crystals, our DFT code and VASP agreed within 0.05 eV on a centre and 1 point on a share nine times in ten, but another choice of orbitals often changes a share by 10 to 60% of itself, and typically moves a centre by 0.1 eV, or by 0.3 for an early metal's d and 0.7 for a metal's p."}, "notes": ["Our DFT code projects the states on free atoms' orbitals, made orthogonal by Löwdin's method, and our own script averages over energy, so counts and shares are approximate.", "A shell's centre is the mean energy of the middle 80% of its filled states, over all its element's atoms, and its marks are the means around their 10% and 90% points. Its count includes its share of the bonds, so a formally empty shell has one too.", "Energies are from the Fermi level, and states are counted down to −12 eV, or −17 for Ba 5p. A shell may have gaps between its marks, so its centre is a mean and needn't be a level. Weight in a distant band can pull a mark far out, and the centre too.", "Densities of states are of both spins, and are converged to about 5%, except beside narrow peaks and in dips. Those at the Fermi level are averaged over about 0.1 eV, so beside a steep edge they take in its tail.", "The rest of the states lies in shells that aren't named, such as most elements' outer s, or in no orbital, as between the atoms. Most metals' empty p shells aren't projected on, so their neighbours' counts and shares take in part of that weight.", "The empty d shell of Ba is projected on for the shares, and not for the counts.", "The d shell of Ba is wide enough to take in part of the neighbours' states, so its weight at the Fermi level can be too high.", "These states are calculated without spin–orbit coupling, which would split Ba 5p."], "structure": {"cell": {"a": 4.08}, "sites": [["Ba", "1a", 0, 0, 0], ["Ag", "1b", 0.5, 0.5, 0.5]], "relaxed_in": "r²SCAN", "starting_structure": "a calculated one from the Alexandria database"}, "values": {"filled_shells": {"Ba 5p": {"electrons_per_atom": 6.0, "centre_eV": -14.41, "lower_mark_eV": -14.7, "upper_mark_eV": -14.1}, "Ag 4d": {"electrons_per_atom": 9.9, "centre_eV": -4.89, "lower_mark_eV": -5.0, "upper_mark_eV": -4.7}}, "states_at_the_fermi_level_per_eV_per_atom": 0.94, "mean_states_per_eV_per_atom_in_ranges_from_the_fermi_level": {"−1.5 to 0 eV": 0.34, "−0.3 to 0 eV": 0.81, "0 to 0.3 eV": 1.05, "0 to 1.5 eV": 0.99}, "shares_at_the_fermi_level_percent": {"Ba 5d": 67, "Ag 4d": 2, "the rest": 31}, "states_at_the_fermi_level_per_eV_per_atom_of_its_element": {"Ba 5d": 1.26, "Ag 4d": 0.036}}, "ground_state": {"method": "r²SCAN", "program": "our DFT code", "energy_above_hull_meV_per_atom": 39, "magnetic_order": "none"}, "notes_on_the_results": {"notes": ["Within 1.5 eV of the Fermi level the density of states, per eV and atom and averaged over about 0.1 eV, is highest (1.78) at +1.25 eV. It stays above half of that from +0.98 to +1.43 eV. Within 1.5 eV of the Fermi level it is lowest (0.043) at −1.45 eV.", "The remaining notes are on the crystal's structure and ground state.", "The crystal lies 39 meV per atom above another structure of this formula, a measured one (COD 2105337) in space group Pnma."]}, "run_times": {"this_property": ["Our DFT code, r²SCAN single point with density of states, 2 runs (2 atoms, 9×9×9 k-mesh, 16×16×16 k-mesh for the density of states): 12 s each on 4 vCPUs (Intel Xeon).", "Of these, the runs added for the analysis of the shells (methods run: r²SCAN) used 48 vCPU-seconds.", "Of these, the runs added for the analysis of the Fermi level (methods run: r²SCAN) used 48 vCPU-seconds.", "A calculation may also rest on runs that weren't added for it."]}}